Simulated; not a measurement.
{"material": "amorphous In₈₈W₁₂ oxide", "family": "amorphous oxide semiconductors", "design": {"base": "In", "second": "W", "second_percent": 12, "third": null, "third_percent": 0, "fourth": null, "fourth_percent": 0}, "nominal_atomic_percent": {"In": 32.84, "O": 62.69, "W": 4.48}, "method": "The learned potential PET-MAD-S 1.6 cooled 6 melts of about 100 atoms (starting temperature 3200 to 3800 K) at 69 to 84 K/ps, with its pressure corrected to DFT's, to 45% of their starting temperature, and then to 300 K in a few ps. r²SCAN+rVV10 then relaxed each glass's atoms and volume at 0 K. Springs kept the hot anions from pairing. So fast a quench leaves more disorder than a real glass has, and the composition may really crystallise or unmix. VASP then calculated the cells in r²SCAN+rVV10 at one k-point, without spin. A cell counts as relaxed if no force is over 0.15 eV/Å. A learned potential proposes how the ions follow a strain or a field, and directions in which it slides are pinned. That can leave one cell's modulus a fifth too high. The moduli are Voigt's averages, an upper bound. Neighbours are counted within 1.32 times the cation's usual distance to its three nearest anions, and their means are over the cations. The mean bond length averages each kind of bond's median. The formation energy is from the elements' crystals and molecules, whose runs had their own cutoff and k-meshes, with no correction. The electrons' responses are plain r²SCAN's. ε∞ is from our DFT code, by perturbation theory on a 3×3×3 mesh, with the cells as VASP had relaxed them. The ions' part of κ is VASP's, with Born charges from a finite field at one k-point. The spectrum is VASP's, of independent electrons on a 3×3×3 mesh, with the empty bands raised by HSE06's shift. Tauc's line is fitted where α is 30,000 to 200,000 per cm, and no gap is given where it ends well below the cells' lowest transitions. The index is at 633 nm, from our DFT code's ε∞, with that spectrum's dispersion.", "check_against_measurements": {"summary": "Against measurements on dense films and bulk glasses of oxides and oxynitrides, this method's mean error, and its root-mean-square error in a change, were: density 1% low and 5% (45 cases); Young's modulus 18% low and 21% (29 cases); index 1% high and 3% (34 cases); dielectric constant κ 3% low and 37% (76 cases); Tauc gap 13% low and 23% (31 cases, and 1 with no value). Over amorphous materials of all sorts, they were 1% high and 2% for 50 bond lengths, and 1% high and 13% for 53 coordination numbers. No formation energy or thermal conductivity was compared. Those cases had ε∞ from VASP's finite field at one k-point, so the index and κ with our DFT code's ε∞ haven't been compared with measurements.", "properties": {"density": {"bar": "met", "least_change_taken_as_resolved": "12%"}, "Young's modulus": {"bar": "missed, with an error in a change of 21% (23% among films), against a bar of 11% and 64% for predicting no change", "least_change_taken_as_resolved": "26%"}, "refractive index": {"bar": "missed, with an error in a change of 4.1% among films, against a bar of 3.5% and 19% for predicting no change", "least_change_taken_as_resolved": "7%"}, "dielectric constant κ": {"bar": "missed, with an error in a change of 37% (45% among films), against a bar of 15% and 90% for predicting no change", "least_change_taken_as_resolved": "57%"}, "mean bond length": {"bar": "missed, with an error in a change of 2.7% among films, against a bar of 2% and 22% for predicting no change", "least_change_taken_as_resolved": "4%"}, "mean coordination number": {"bar": "missed, with an error in a change of 13% (15% among films), against a bar of 10% and 69% for predicting no change", "least_change_taken_as_resolved": "17%"}}}, "density_g_per_cm3": {"mean": 6.987, "standard_error": 0.035, "cells": 5}, "youngs_modulus_gpa": {"mean": 97.764, "standard_error": 4.011, "cells": 4}, "refractive_index": {"mean": 2.159, "standard_error": 0.012, "cells": 4}, "static_dielectric_constant": {"mean": 17.846, "standard_error": 2.131, "cells": 4}, "tauc_gap_ev": {"mean": 2.834, "standard_error": 0.058, "cells": 4}, "mean_coordination": {"mean": 5.699, "standard_error": 0.027, "cells": 5}, "mean_bond_length_angstrom": {"mean": 2.127, "standard_error": 0.002, "cells": 5}, "formation_energy_ev_per_atom": {"mean": -1.874, "standard_error": 0.007, "cells": 5}, "reuss_lower_bound_on_youngs_modulus_gpa": 91.107, "neighbours": {"In": {"O": {"number": 5.762, "median_distance_angstrom": 2.161}}, "O": {"In": {"number": 3.029, "median_distance_angstrom": 2.161}, "W": {"number": 0.369, "median_distance_angstrom": 1.853}}, "W": {"O": {"number": 5.227, "median_distance_angstrom": 1.853}}}, "spectrum": {"note": "Near and below the gap it includes the defect states that so fast a quench leaves.", "photon_energy_ev": [1.8, 2.3, 2.8, 3.3, 3.8, 4.3, 4.8, 5.3, 5.8], "epsilon_2": [0.0, 0.0, 0.032, 0.225, 0.723, 1.342, 2.011, 2.717, 3.026]}, "notes_on_the_results": {"remarks": ["Cell 1 gave no elastic constants. They came out unstable, which this method's noise can cause.", "Cell 6 gave no relaxation. The relaxation stalled.", "HSE06's highest filled and lowest empty levels at Γ, which may be a defect's, lie 2.75, 2.78, 2.68, 2.71 eV apart in the cells. It puts the six levels on each side of the gap 1.05 eV further apart, on average, than r²SCAN does.", "Tauc's line is fitted to the cells' mean r²SCAN spectrum of independent electrons, raised by that much, where α is 30,000 to 200,000 cm⁻¹. α first reaches 10,000 cm⁻¹ at 3.20 eV and 100,000 cm⁻¹ at 4.20 eV.", "The cells' own indices are 2.191, 2.159, 2.153, 2.133, and those cells' mean density is 6.990 g/cm³."]}, "run_times": ["melt and quench on the learned potential PET-MAD-S 1.6, 2 runs (100 atoms): 2,614 to 3,240 s each on 16 vCPUs (AMD EPYC, Intel Xeon).", "r²SCAN response to a field in our DFT code, 4 runs (96 to 101 atoms): 29 to 34 s each on one H100."]}